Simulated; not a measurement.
{"formula": "Ta2FeRu", "space_group": "Fm-3m", "property": "magnetic ground state among collinear orders", "method": {"name": "r²SCAN", "program": "dft", "known_error": "On metals of V to Ni other than oxides and halides in our tests, it told rightly whether a magnet has a net moment or is an antiferromagnet in 82 of 96, made strong magnets' net moments 14% too large on average, and gave moments to 13 of 22 that have no magnetic order. Its competing phases and elements may have used any of our builds. Put on one zero, their energies agreed within 0.13 meV per atom in nine of ten, but about one magnetic run in fifty ended in another state."}, "notes": ["The moments are spins alone, and a site's is that within a sphere whose radius is about 0.4 of its atom's shortest bond.", "The values with spin–orbit coupling rest on a further run, with no atom moved and the spins started along c. All the others leave it out.", "The polarisation is averaged over about 0.1 eV.", "Moments that are too large can reverse the polarisation's sign, as they do in iron.", "r²SCAN puts the magnetic metals Cr, Fe and Co too low in energy beside many of their compounds, so one that has been made can seem unstable, most of all where that element is among its competing phases.", "In our tests r²SCAN made most magnetic metals' net moments too large, a few by over half. A weak moment can be several times too large, and even a large one may not be real."], "caution": "Some of these results are doubtful; see the notes after them.", "values": {"magnetic_order": "ferromagnetic", "kind_of_order_is_decided_in_this_method": true, "net_moment_μB_per_formula_unit": 1.67, "magnetisation_T": 0.32, "site_moments_μB": {"Ta": -0.11, "Fe": 2.0, "Ru": 0.16}, "spin_polarisation_at_fermi_level_percent": 50, "with_spin_orbit": {"sizes_of_spin_moments_μB": {"Fe": 2.01, "Ru": 0.16}, "net_spin_moment_μB_per_formula_unit": 1.7}, "without_it_on_the_same_k_points": {"sizes_of_spin_moments_μB": {"Fe": 2.0, "Ru": 0.15}, "net_spin_moment_μB_per_formula_unit": 1.66}, "list_of_orders": [{"order": "parallel spins", "energy_meV_per_magnetic_atom": 0}, {"order": "spins opposed in half of the Fe–Fe pairs at 4.41 Å and all at 6.24 Å", "energy_meV_per_magnetic_atom": 7.8}, {"order": "spins opposed in 1/3 of the Fe–Fe pairs at 4.41 Å and 1/3 at 6.24 Å", "energy_meV_per_magnetic_atom": 15.7}, {"order": "spins opposed in 2/3 of the Fe–Fe pairs at 4.41 Å and 1/3 at 6.24 Å", "energy_meV_per_magnetic_atom": 18.9}]}, "structure": {"cell": {"a": 6.24}, "sites": [["Ta", "8c", 0.25, 0.25, 0.25], ["Fe", "4a", 0, 0, 0], ["Ru", "4b", 0.5, 0.5, 0.5]], "relaxed_in": "r²SCAN", "starting_structure": "a calculated one from the Materials Project"}, "ground_state": {"method": "r²SCAN", "program": "dft", "energy_above_hull_meV_per_atom": 41}, "notes_on_the_results": {"notes": ["By their coarse meshes of k-points, the list's energies can be several meV off.", "This is the lowest state found from nine collinear starts. The list's distances and energies, per Fe, are from rougher runs with fewer k-points, on the structure relaxed from parallel spins. With the two compared states relaxed and with the full k-points, the best other state lies 6.8 meV per Fe higher. The list leaves out further states, from +27 up."]}}